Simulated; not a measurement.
{"formula": "YGaO3", "space_group": "P6_3/mmc", "property": "large polarons", "method": {"name": "r²SCAN, by Fröhlich's model and Feynman's solution of it, from the band masses, the Born charges and the vibrations at Γ", "program": "dft", "known_error": "In our tests on six simple semiconductors and halides, the electrons' coupling lay within 20% of the value that follows from measurements in five (listed by Devreese, arXiv:cond-mat/0004497) and was half of it in CuCl (whose measured phonon we took from memory), and holes, edges of d or f bands and compounds of Pb, Bi or Po weren't tested."}, "notes": ["Masses are in electron masses, at the polar phonons' energy from each band edge, and α is the Fröhlich coupling. The model leaves out short-range forces, which can trap a carrier whatever its α.", "The remaining notes are on the crystal's structure and ground state.", "Another structure of this formula, one from the Materials Project in space group P6_3cm, lies 18 meV per atom below the crystal.", "The gap in r²SCAN is typically 20 to 30% too narrow, by our tests."], "caution": "The crystal's structure or ground state is in some doubt; see the notes after the results.", "values": {"electron_frohlich_coupling": 1.84, "electron_polaron_binding_meV": 120, "electron_polaron_mass_m_e": 0.53, "hole_frohlich_coupling": 3.4, "hole_polaron_binding_meV": 229, "hole_polaron_mass_m_e": 2.8, "mean_longitudinal_polar_phonon_meV": 64}, "structure": {"cell": {"a": 3.52, "c": 11.52}, "sites": [["Y", "2a", 0, 0, 0], ["Ga", "2c", "1/3", "2/3", 0.25], ["O", "2b", 0, 0, 0.25], ["O", "4f", "1/3", "2/3", 0.0871]], "relaxed_in": "r²SCAN", "starting_structure": "a calculated one from the Alexandria database"}, "ground_state": {"method": "r²SCAN", "program": "dft", "energy_above_hull_meV_per_atom": 56, "magnetic_order": "none"}, "notes_on_the_results": {"notes": ["ε∞ is 3.90 and ε₀ is 19.3, and 1/ε∞ − 1/ε₀, as a mean over directions, is 0.200. The longitudinal polar modes that screen most lie between 26 and 88 meV. One mean stands for them only roughly.", "Electrons, at Γ: the conductivity mass is 0.38, and α uses ⟨√m⟩² = 0.38. Summed over the polar modes, α is 1.84, and with a mean phonon of 64 meV the length √(ħ/2mω) is 12.6 Å. The polaron is bound by 120 meV, and its mass is 0.53.", "Holes, at K: the conductivity mass is 1.3, and α uses ⟨√m⟩² = 1.3. Summed over the polar modes, α is 3.40, and with a mean phonon of 64 meV the length √(ħ/2mω) is 6.8 Å. The polaron is bound by 229 meV, and its mass is 2.8.", "The remaining notes are on the crystal's structure and ground state.", "Another structure of this formula, one built by analogy in space group Pnma, lies 25 meV per atom below the crystal."]}, "run_times": {"this_property": ["r²SCAN DFPT Γ-point phonons, permittivity and Born charges with their ground state (10 atoms, 98 k-points, further k-points of its own for the field's response): 14 s on 16 vCPUs (AMD EPYC).", "r²SCAN single point with band energies, 3 runs (10 atoms, 98 k-points): from 6 s (bands at 1 k-point) to 11 s (bands at 57 k-points) on 4 vCPUs (Intel Xeon), summing to 27 s.", "Together these used 5.5 vCPU-minutes."]}}